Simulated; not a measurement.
{"formula": "AlPSe3", "space_group": "C2/m", "property": "spin–orbit splittings at the band edges", "method": {"name": "r²SCAN with spin–orbit coupling", "program": "dft", "known_error": "In our tests on 11 semiconductors with no atom heavier than tellurium, r²SCAN's split-off energies were typically 5% under the measured ones (in Carrier and Wei, arXiv:cond-mat/0403409), while its gaps are usually too narrow, and its spin splittings have had only one test against measurement (Sakano et al., arXiv:1205.3005)."}, "notes": ["The bands, and so the gap, were made self-consistent with spin–orbit coupling, with no atom moved.", "The crystal has an inversion, which with time reversal keeps every level twofold, so no band's spins are split.", "Coordinates of k are in the reciprocal axes of the conventional cell."], "caution": "The crystal's structure or ground state is in some doubt; see the notes after the results.", "structure": {"cell": {"a": 17.041, "b": 3.461, "c": 10.063, "beta": 119.92}, "sites": [["Al", "4i", 0.1631, 0, 0.411], ["P", "4i", 0.4497, 0, 0.2476], ["Se", "4i", 0.1364, 0, 0.9165], ["Se", "4i", 0.299, 0, 0.3894], ["Se", "4i", 0.4281, 0, 0.7921]], "relaxed_in": "r²SCAN+rVV10", "starting_structure": "a calculated one from the Alexandria database"}, "values": {"r²SCAN_gap_without_the_coupling_eV": 0.9, "r²SCAN_gap_with_the_coupling_eV": 0.9, "valence_top_at": "zone-boundary point k = (1, 0, −0.5)", "conduction_bottom_at": "zone-boundary point k = (1, 0, −0.5)", "valence_spin_splitting_meV": 0, "valence_spin_splitting_coefficient_α_eV_Å": 0, "conduction_spin_splitting_meV": 0, "conduction_spin_splitting_coefficient_α_eV_Å": 0}, "ground_state": {"method": "r²SCAN+rVV10", "program": "dft", "energy_above_hull_meV_per_atom": 107, "magnetic_order": "none"}, "notes_on_the_results": {"notes": ["Without the coupling, neither edge is a threefold level that lies clear of the other bands, so no split-off energy is given.", "The remaining notes are on the crystal's structure and ground state.", "At its size, the gap in r²SCAN+rVV10 is typically 20 to 40% too narrow, by our tests, and can be under half the real one."]}, "run_times": {"this_property": ["r²SCAN single point, 2 runs (10 atoms): 8 s (40 k-points) and 13 s (144 k-points) on 4 vCPUs (AMD EPYC).", "r²SCAN single point with band energies (10 atoms, 108 k-points, bands at 158 k-points): 13 s on 16 vCPUs (AMD EPYC).", "r²SCAN single point with band energies, 4 runs (10 atoms, 108 k-points): from 10 s (bands at 6 k-points) to 17 s (bands at 27 k-points) on 4 vCPUs (AMD EPYC), summing to 54 s.", "r²SCAN+SOC single point with band energies (10 atoms, 81 k-points, with a search for the band edges over many further k-points): 9 s on 16 vCPUs (AMD EPYC).", "Together these used 11 vCPU-minutes."]}}